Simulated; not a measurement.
{"formula": "CaCo2Si4O12", "space_group": "C2", "property": "band gap and magnetic moments under pressure", "method": {"name": "r²SCAN+U (U = 2.3 eV on Co), from cells of slightly less and more volume with the shape and atoms relaxed, at 0 K", "program": "dft", "known_error": "In our tests of r²SCAN on nine mostly stiff crystals without moments, the gap's dE/d ln V was on average 1.0 eV from the measured one and its dE/dP 7 meV per GPa, though a soft crystal's error per GPa can be many times that, and those tests say nothing of a magnet's slopes."}, "notes": ["The remaining notes are on the crystal's structure and ground state.", "In our tests on oxides, the gap in r²SCAN with a U missed measured ones by 0.5 eV on average, and was about as often too wide as too narrow.", "r²SCAN+U can choose the wrong magnetic order, or give one to a crystal that really has none."], "caution": "Some of these results are doubtful; see the notes after them.", "structure": {"cell": {"a": 9.598, "b": 8.795, "c": 5.267, "beta": 107.02}, "sites": [["Ca", "2a", 0, -0.0012, 0], ["Co", "2a", 0, 0.4107, 0], ["Co", "2b", 0, 0.2102, 0.5], ["Si", "4c", 0.2087, 0.7095, 0.0182], ["Si", "4c", 0.2093, 0.889, 0.5254], ["O", "4c", 0.1135, 0.2172, 0.889], ["O", "4c", 0.1139, 0.3726, 0.3773], ["O", "4c", 0.1345, 0.0532, 0.4419], ["O", "4c", 0.1447, 0.8175, 0.7546], ["O", "4c", 0.15, 0.5402, 0.9626], ["O", "4c", 0.1495, 0.7948, 0.2434]], "relaxed_in": "r²SCAN+U (U = 2.3 eV on Co)", "starting_structure": "a calculated one from the Alexandria database"}, "values": {"gap_slope_with_pressure_meV_per_GPa": 3.0, "gap_slope_with_log_volume_eV": -0.36, "least_direct_gap_slope_with_log_volume_eV": -0.36, "log_moment_slope_with_log_volume": 0.05, "hydrostatic_bulk_modulus_GPa": 120}, "ground_state": {"method": "r²SCAN+U", "program": "dft", "energy_above_hull_meV_per_atom": 73, "band_gap_eV": 1.48, "magnetic_order": "ferrimagnetic", "kind_of_order_is_decided_in_this_method": false}, "notes_on_the_results": {"notes": ["With 2% less and more volume (steps of 0.02 in ln V), and the shape and atoms relaxed, in the same magnetic order, the pressure changes by +2.49 and −2.30 GPa, which is a bulk modulus of 120 GPa. Each 1% of volume changes a by 0.36%, b by 0.38% and c by 0.32%, and the angles too.", "The r²SCAN+U gap changes by +7 meV when squeezed and by −7 meV when stretched, so dE/d ln V is −0.36 eV and dE/dP is 3.0 meV per GPa.", "The gap stays direct, so the least direct gap has nearly the same slope.", "The integral of the spin density's size, which is 0.40 μB per atom, changes by −0.10% when squeezed and by +0.10% when stretched, so d ln m/d ln V is 0.05.", "Its elastic constants didn't settle whether the structure is mechanically stable, and these results are for it with its symmetry kept.", "A slope of under 1 eV in the volume is within the method's error, so even its sign is unsure."]}, "run_times": {"this_property": ["r²SCAN+U relaxation in a fixed cell, 9 runs (19 atoms, 175 k-points, spin-polarised): from 43 s (2 steps) to 4.8 min (6 steps) on 16 vCPUs, summing to 16 min.", "r²SCAN+U single point with band energies, 3 runs (19 atoms, 175 k-points, bands at 60 k-points, spin-polarised): 22 to 50 s each on 16 vCPUs, summing to 1.8 min.", "Together these used 4.7 vCPU-hours."]}}